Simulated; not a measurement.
{"formula": "Cs2LiFe(CN)6", "space_group": "Fm-3m", "property": "lattice thermal conductivity", "of": {"temperature_K": 300}, "method": {"name": "harmonic phonons by finite displacements in r²SCAN", "program": "Our DFT code for the forces and phonopy 4.13 for the interpolation, with our own scripts for the force constants and sums", "known_error": "In our tests of r²SCAN, 11 of 136 crystals with a measured structure had an imaginary mode, and in 7 crystals whose lowest mode was at 20i to 73i cm⁻¹, VASP's lay within 9 cm⁻¹ of it."}, "notes": ["Its magnetic state has less symmetry than its space group, as has any distortion that comes with it, which can split modes, and where it makes two kinds of one named point, the softer is listed.", "The remaining notes are on the crystal's structure and ground state.", "r²SCAN can choose the wrong magnetic order, or give one to a crystal that really has none."], "caution": "Some of these results are doubtful; see the notes after them.", "values": {"conductivity_W_per_m_K": null}, "structure": {"cell": {"a": 10.53}, "sites": [["Cs", "8c", 0.25, 0.25, 0.25], ["Li", "4a", 0, 0, 0], ["Fe", "4b", 0.5, 0.5, 0.5], ["C", "24e", 0.3189, 0, 0], ["N", "24e", 0.2084, 0, 0]], "relaxed_in": "r²SCAN", "starting_structure": "a measured one from the Crystallography Open Database"}, "ground_state": {"method": "r²SCAN", "program": "our DFT code", "energy_above_hull_meV_per_atom": 117, "magnetic_order": "ferromagnetic", "kind_of_order_is_decided_in_this_method": false}, "notes_on_the_results": {"notes": ["No conductivity was calculated, since the Boltzmann equation needs every phonon to be real.", "There are imaginary modes at 2 of the 4 wavevectors that were calculated. The lowest calculated mode is 40i cm⁻¹ at Γ. It has 76% of its kinetic energy on N and 24% on C. N moves furthest. So the crystal would distort at 0 K, unless zero-point motion prevents it. Heat can make such a structure stable, which harmonic phonons can't show.", "The remaining notes are on the crystal's structure and ground state.", "Learned potentials relaxed some other structures of this formula and put them higher, and DFT didn't calculate them, so one may still be lower.", "The magnetic order is undecided, since the lowest states are too close to rank with confidence.", "The gap depends on the order: in r²SCAN and on the same k-points, another state, with opposed spins and no net moment, has a gap that is 0.13 eV wider.", "A distortion to a lower symmetry strains the crystal by up to 1.3% and shifts atoms by up to 0.03 Å, which is averaged out in the structure that is given.", "Without a U, the gap in r²SCAN of a compound with moments on an open d shell can be several times too narrow."]}, "run_times": {"this_property": ["Our DFT code, r²SCAN single point, 52 runs (spin-polarised): from 13 s (16 atoms, 6×6×6 k-mesh) to 2.0 min (32 atoms, 108 k-points) on 16 vCPUs (AMD EPYC), summing to 73 min.", "Our DFT code, PBEsol+U single point, 3 runs (spin-polarised): from 14 s (16 atoms, 5×5×5 k-mesh) to 19 s (32 atoms, 25 k-points) on 4 vCPUs (AMD EPYC), summing to 50 s.", "Our DFT code, PBEsol+U single point (32 atoms, 108 k-points, spin-polarised): 12 s on 16 vCPUs (AMD EPYC).", "Our DFT code, PBEsol+U search for the lowest filling of the orbitals (32 atoms, 4 k-points, spin-polarised, light settings): 45 s on 4 vCPUs (AMD EPYC).", "Our DFT code, PBEsol+U relaxation (32 atoms, 25 k-points, spin-polarised, 8 steps): 16 s on 16 vCPUs (AMD EPYC).", "Our DFT code, PBEsol+U single point with band energies (16 atoms, 5×5×5 k-mesh, bands at 35 k-points, spin-polarised): 9 s on 16 vCPUs (AMD EPYC).", "Our DFT code, PBEsol+U single point with band energies (16 atoms, 5×5×5 k-mesh, bands at 19 k-points, spin-polarised): 21 s on 4 vCPUs (AMD EPYC).", "Our DFT code, PBEsol+U DFPT permittivity and Born charges with their ground state (16 atoms, 4×4×4 k-mesh, further k-points of its own for the field's response, spin-polarised): 42 s on 16 vCPUs (AMD EPYC).", "phonopy, phonon spectrum and thermal properties from given force constants (16 atoms): 3 s on 4 vCPUs (AMD EPYC).", "phonopy, phonon density of states from given force constants (16 atoms): 2 s on 4 vCPUs (AMD EPYC).", "Together these used 20 vCPU-hours."]}}